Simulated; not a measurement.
{"formula": "Y(OH)3", "space_group": "P6_3/m", "property": "dielectric response", "method": {"name": "r²SCAN perturbation theory, at 0 K", "program": "dft"}, "notes": ["Harmonic stretches of bonds to H lie several per cent above the real ones.", "Any group that turns in the real crystal, and would add to the static permittivity, is held here in one orientation.", "The indices and the reflectance, at normal incidence, hold well below the gap and above the vibrations, and the polarisability is by Clausius and Mossotti's relation. A single permittivity is a mean over directions, and the single index and the reflectance follow from the mean electronic permittivity. The principal indices are listed lowest first, and the birefringence is their spread.", "Tensors have x along a and y in the plane of a and b, and a Born tensor is that of the atom at its site's listed position, with a row for each direction of the field.", "The listed frequencies are harmonic, at Γ and transverse, with each degenerate set given once. Stability away from Γ wasn't calculated.", "The remaining notes are on the crystal's structure and ground state.", "The gap in r²SCAN is typically 20 to 30% too narrow, by our tests."], "caution": "The crystal's structure or ground state is in some doubt; see the notes after the results.", "values": {"static_permittivity": 19.2, "electronic_permittivity": 3.13, "ionic_permittivity": 16.0, "refractive_index": 1.77, "principal_refractive_indices": [1.75, 1.75, 1.807], "birefringence": 0.057, "reflectance_below_the_gap": 0.077, "electronic_polarisability_Å3_per_formula_unit": 5.98, "static_permittivity_tensor": [[7.4, 0, 0], [0, 7.4, 0], [0, 0, 42.7]], "electronic_permittivity_tensor": [[3.06, 0, 0], [0, 3.06, 0], [0, 0, 3.26]], "born_charges_e": [{"site": "Y", "mean": 3.58, "tensor": [[3.43, 0, 0], [0, 3.43, 0], [0, 0, 3.87]]}, {"site": "O", "mean": -1.56, "tensor": [[-1.1, -0.08, 0], [-0.05, -1.82, 0], [0, 0, -1.76]]}, {"site": "H", "mean": 0.37, "tensor": [[0.21, -0.04, 0], [-0.06, 0.42, 0], [0, 0, 0.47]]}], "infrared_active_frequencies_cm-1": [171, 289, 317, 360, 718, 3798], "permittivity_that_each_adds": [13.1, 2.08, 0.02, 0.5, 0.3, 0.01], "other_optical_frequencies_cm-1": [151, 176, 204, 239, 283, 295, 317, 348, 395, 415, 472, 480, 640, 703, 741, 751, 782, 3788, 3797, 3798], "highest_polar_longitudinal_frequency_cm-1": 3803}, "structure": {"cell": {"a": 6.28, "c": 3.532}, "sites": [["Y", "2c", "1/3", "2/3", 0.25], ["O", "6h", 0.396, 0.0846, 0.25], ["H", "6h", 0.2767, 0.1381, 0.25]], "relaxed_in": "r²SCAN", "starting_structure": "a measured one from the Crystallography Open Database"}, "ground_state": {"method": "r²SCAN", "program": "dft", "energy_above_hull_meV_per_atom": 0, "magnetic_order": "none"}, "notes_on_the_results": {"notes": ["Of the 16.0 that the ions add to the mean permittivity, 13.1 comes from the vibration at 171 cm⁻¹ (kinetic energy 45% O, 41% H and 14% Y) and 2.08 from that at 289 cm⁻¹ (65% O and 30% Y). The polar vibrations' mean frequency, weighted by what each adds and taken over inverse squares, is 183 cm⁻¹.", "The lowest optical vibration's kinetic energy is 95% Y, and the highest one's 94% H.", "The structure's symmetry forbids piezoelectricity.", "The remaining notes are on the crystal's structure and ground state.", "Learned potentials relaxed some other structures of this formula and put them higher, and DFT didn't calculate them, so one may still be lower."], "on_the_method": {"known_error": "In our tests against measurements, in r²SCAN, electronic permittivities of main-group and closed-shell compounds were typically 4% too high (65 crystals), and static ones under 20 were 4% off (85, mostly measured at room temperature), but no tested crystal was molecular or hydrogen-bonded."}}, "run_times": {"this_property": ["r²SCAN DFPT Γ-point phonons, permittivity and Born charges with their ground state (14 atoms, 112 k-points, further k-points of its own for the field's response): 14 s on 16 vCPUs (AMD EPYC)."]}}